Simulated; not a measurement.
{"formula": "FeSn", "space_group": "P6/mmm", "property": "relaxed structure and formation energy", "method": {"name": "r²SCAN", "program": "dft", "known_error": "On magnetic metals in our tests, it missed measured formation enthalpies by 0.08 eV per atom and volumes by 2% on average."}, "notes": ["A learned potential took the relaxation's first steps, and DFT finished it. No distortion of lower symmetry was looked for, except any that an order of spins or orbitals brings, so the crystal may be unstable against one.", "The values with spin–orbit coupling rest on a further run, with no atom moved and the spins started along c. All the others leave it out.", "The hull is built from a list of measured and predicted phases of these elements, in the same method. Most of those were relaxed by a learned potential and then loosely by DFT, which in a few left the potential's cell as it was.", "In our tests the cohesive energies of 22 transition metals missed by 0.4 eV per atom on average, and a compound carries its elements' errors in proportion.", "The states at the Fermi level are averaged over about 0.1 eV.", "A label such as Sn1 counts that element's sites, in the structure's order.", "The formation energy is relative to ferromagnetic bcc Fe and grey Sn.", "r²SCAN puts the magnetic metals Cr, Fe and Co too low in energy beside many of their compounds, so one that has been made can seem unstable, most of all where that element is among its competing phases. In our tests, the formation energies of CoSb, Co₂P, Zr₂Co, HfCo₂, FeGe, FeSi and Cr₃Si lay about 0.1 to 0.2 eV per atom above measured ones, but those of Pt's alloys with Cr or Fe (CrPt₃, FePt, FePt₃ and Fe₃Pt) lay about as far below. r²SCAN puts grey tin, the reference for Sn, about 0.1 eV per atom too far below white tin, the metal (against the real difference in Mehl et al., arXiv:2010.07168). So a metal's formation energy can be about 0.1 eV too high for each Sn atom, as our fit to measured intermetallics also finds, with a wide scatter. That changes its energy above the hull only where elemental Sn is a competing phase.", "r²SCAN can give a metal moments that are too large, or that the real one lacks, and can choose the wrong order."], "structure": {"cell": {"a": 5.31, "c": 4.515}, "sites": [["Fe", "3f", 0.5, 0, 0], ["Sn", "1a", 0, 0, 0], ["Sn", "2d", "1/3", "2/3", 0.5]], "relaxed_in": "r²SCAN", "before_relaxation": {"source": "a measured one from the Crystallography Open Database", "space_group": "P6/mmm", "cell": {"a": 5.297, "c": 4.481}, "sites": [["Fe", "3f", 0.5, 0, 0], ["Sn", "1a", 0, 0, 0], ["Sn", "2d", "1/3", "2/3", 0.5]]}}, "values": {"formation_energy_eV_per_atom": 0.069, "energy_above_hull_meV_per_atom": 69, "cohesive_energy_eV_per_atom": 3.89, "band_gap_eV": 0.0, "states_at_fermi_level_per_eV_per_atom": 0.45, "unenhanced_sommerfeld_coefficient_mJ_per_K2_per_mol_of_atoms": 1.05, "density_g_per_cm3": 7.89, "volume_Å3_per_atom": 18.37, "magnetic_order": "ferromagnetic", "kind_of_order_is_decided_in_this_method": true, "net_moment_μB_per_formula_unit": 2.39, "formation_energy_with_spin_orbit_eV_per_atom": 0.07, "band_gap_with_spin_orbit_eV": 0.0, "states_at_fermi_level_with_spin_orbit_per_eV_per_atom": 0.46, "dimensions_of_bonding": 3, "is_polar": false, "nearest_neighbours_Å": {"Fe–Fe": 2.65, "Fe–Sn": 2.65}, "neighbours": {"Fe": "4 Fe at 2.65 Å and 6 Sn (2 at 2.65 and 4 at 2.73 Å)", "Sn1": "6 Fe at 2.65 Å", "Sn2": "6 Fe at 2.73 Å and 3 Sn at 3.07 Å"}, "lowest_mixture_of_other_formulas": [{"formula": "Fe", "share_of_atoms": 0.5}, {"formula": "Sn", "share_of_atoms": 0.5}], "energy_above_that_mixture_meV_per_atom": 69}, "measured": ["Measured at an unlisted temperature: a = 5.297 Å and c = 4.481 Å (Physica B and C (Netherland) 138, 55, 1986; COD 1523159). The relaxed volume is 1.2% larger.", "The measured magnetic order is antiferromagnetic, in ferromagnetic layers stacked antiferromagnetically along c (quoted by Do et al., arXiv:2107.08915, 2021).", "The measured ordered moment of its Fe atoms is 1.85 μB, at 100 K, by neutron diffraction, on a powder (Sales et al., arXiv:1907.07719, 2019).", "The measured Néel temperature is 365 K, by susceptibility and heat capacity, on a single crystal (Sales et al., arXiv:1907.07719, 2019).", "The measured direction of the moments is in the basal plane (quoted by Yao et al., arXiv:2504.12454, 2025).", "The measured Debye temperature is 311 K, from heat capacity below 10 K, on a single crystal (Sales et al., arXiv:1907.07719, 2019).", "The measured linear thermal expansion is 3.1 × 10⁻⁶/K, along c, at 280 K, by x-ray diffraction, on a powder (Sales et al., arXiv:1907.07719, 2019).", "The measured plasma energy is 2.38 eV, along c, by optical reflectivity, on a single crystal (Ebad-Allah et al., arXiv:2404.12111, 2024).", "The measured plasma energy is 1.62 eV, in the basal plane, by optical reflectivity, on a single crystal (Ebad-Allah et al., arXiv:2404.12111, 2024).", "A real order can be non-collinear, or repeat over a longer distance than any of the few arrangements that are calculated.", "An ordered moment that is measured by neutrons includes the orbital part, and in an antiferromagnet is lowered by zero-point fluctuations of the spins, while a calculated one is the spin within a sphere.", "Measured: band gap 0 eV (metallic, no gap).", "Measured: volume 18.15 Å³/atom (diffraction)."], "notes_on_the_results": {"notes": ["Learned potentials relaxed some other structures of this formula and put them higher, and DFT didn't calculate them. The nearest are in space groups Pbam, C2/m and P6_3/mmc, and are estimated to lie about 65, 65 and 190 meV per atom higher.", "The relaxed crystal is itself among the listed phases, one from the Materials Project, and the Materials Project or the COD lists a sample in its space group."]}, "run_times": {"relaxation_and_ground_state": ["r²SCAN single point, 9 runs: from 4 s (6 atoms, 576 k-points, light settings) to 2.4 min (6 atoms, 576 k-points, spin-polarised, light settings) on 4 vCPUs (AMD EPYC), summing to 5.8 min.", "r²SCAN single point, 6 runs (12 atoms, spin-polarised): from 10 s (320 k-points, light settings) to 39 s (384 k-points, light settings) on 16 vCPUs, summing to 2.1 min.", "r²SCAN relaxation, 4 runs (spin-polarised): from 28 s (6 atoms, 441 k-points, 5 steps) to 96 s (12 atoms, 196 k-points, 8 steps) on 16 vCPUs, summing to 4.2 min.", "r²SCAN single point with band energies (6 atoms, 1,200 k-points, bands at 182 k-points, spin-polarised): 28 s on 16 vCPUs (Intel Xeon).", "r²SCAN single point with density of states (6 atoms, 252 k-points, 2,016-point k-mesh for the density of states, spin-polarised): 19 s on 4 vCPUs (AMD EPYC).", "r²SCAN+SOC single point with density of states (6 atoms, 252 k-points, 2,016-point k-mesh for the density of states): 33 s on 16 vCPUs (AMD EPYC).", "Together these used 2.4 vCPU-hours."]}}